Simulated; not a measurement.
{"formula": "C16H24CoKO10", "space_group": "R3", "property": "band gap under pressure", "method": {"name": "r²SCAN+rVV10, from cells of slightly less and more volume with the shape and atoms relaxed, at 0 K", "program": "dft", "known_error": "In our tests of r²SCAN on nine mostly stiff crystals without moments, the gap's dE/d ln V was on average 1.0 eV from the measured one and its dE/dP 7 meV per GPa, though a soft crystal's error per GPa can be many times that."}, "notes": ["Its molecules, chains or layers are only weakly bound to one another, so the modulus, and any slope per GPa, is rough.", "The remaining notes are on the crystal's structure and ground state.", "In a crystal of molecules, the gap in r²SCAN+rVV10 was typically 35 to 45% narrower than by G₀W₀ in our tests."], "caution": "Some of these results are doubtful; see the notes after them.", "structure": {"cell": {"a": 13.643, "c": 9.674}, "sites": [["K", "3a", 0, 0, 0.009], ["Co", "3a", 0, 0, 0.4154], ["H", "9b", 0.0143, 0.6571, 0.2643], ["H", "9b", 0.0006, 0.7625, 0.8133], ["H", "9b", 0.0257, 0.3485, 0.9976], ["H", "9b", 0.0126, 0.5474, 0.759], ["H", "9b", 0.0596, 0.5083, 0.3247], ["H", "9b", 0.0865, 0.4163, 0.7957], ["H", "9b", 0.1407, 0.3609, 0.5101], ["H", "9b", 0.1759, 0.788, 0.9308], ["C", "3a", 0, 0, 0.596], ["C", "9b", 0.0022, 0.7424, 0.923], ["C", "9b", 0.0265, 0.5474, 0.6474], ["C", "9b", 0.063, 0.9237, 0.3579], ["C", "9b", 0.0743, 0.405, 0.6836], ["C", "9b", 0.146, 0.361, 0.6231], ["O", "3a", 0, 0, 0.7159], ["O", "9b", 0.0717, 0.2277, 0.9534], ["O", "9b", 0.101, 0.5618, 0.9864], ["O", "9b", 0.1723, 0.7398, 0.6653]], "relaxed_in": "r²SCAN+rVV10", "starting_structure": "a measured one from the Crystallography Open Database"}, "values": {"gap_slope_with_pressure_meV_per_GPa": -2.7, "gap_slope_with_log_volume_eV": 0.03, "least_direct_gap_slope_with_log_volume_eV": null, "hydrostatic_bulk_modulus_GPa": 11.5}, "ground_state": {"method": "r²SCAN+rVV10", "program": "dft", "energy_above_hull_meV_per_atom": 235, "band_gap_eV": 4.61, "magnetic_order": "none"}, "notes_on_the_results": {"notes": ["With 2% less and more volume (steps of 0.02 in ln V), and the shape and atoms relaxed, the pressure changes by +0.25 and −0.21 GPa, which is a bulk modulus of 11.5 GPa. Each 1% of volume changes a by 0.31% and c by 0.38%.", "The r²SCAN+rVV10 gap changes by −3 meV when squeezed and by −1 meV when stretched, so dE/d ln V is 0.03 eV and dE/dP is −2.7 meV per GPa. The two sides differ, so that slope is rough.", "The least direct gap changes by −1 meV when squeezed and by −7 meV when stretched. Those make no single slope. The squeezed side alone gives a dE/d ln V of 0.07 eV and the stretched side −0.37, and neither counts as a result.", "A slope of under 1 eV in the volume is within the method's error, so even its sign is unsure."]}, "run_times": {"this_property": ["r²SCAN+rVV10 relaxation in a fixed cell, 7 runs (52 atoms, 100 k-points): from 32 s (1 step) to 70 s (6 steps) on 16 vCPUs, summing to 6.0 min.", "r²SCAN+rVV10 single point with band energies, 3 runs (52 atoms, 3×3×3 k-mesh): from 14 s to 36 s (both of those: bands at 30 k-points) on 16 vCPUs, summing to 81 s.", "Together these used 1.9 vCPU-hours."]}}